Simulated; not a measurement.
{"formula": "Ba2Pt2Ga", "space_group": "C2/c", "property": "optical response and colour of a metal", "method": {"name": "r²SCAN", "program": "dft", "known_error": "In our tests on 21 metals, its reflectance near 633 nm missed the measured one by 4 percentage points in the median, but by 19 to 28 in copper, TiN and AuAl₂, and in an earlier test by 38 in VN."}, "notes": ["The spectrum is that of independent particles, without local fields or spin–orbit coupling. The free electrons' damping isn't calculated, but taken as 0.1 eV. The transitions between bands are smeared by 0.1 eV, and their lifetimes, which would smooth peaks and dips, are left out.", "A reflectance is a flat surface's at normal incidence, and the colour is that of its mirror reflection in daylight. They and ε are means over polarisations. The film is free-standing and has that mean ε, and the sunlight is AM1.5G. The sphere is far smaller than the wavelength, and a value for a range is a mean over photon energy.", "The lowest plasmon is taken as the first energy at which ε₁ rises through zero with an ε₂ under 2, or under 5 if that zero is sharp. The strongest peak of energy loss can lie far higher. Over 8 eV ε₁ often grazes zero, so the plasmon can be many eV wide, and another zero could have counted. Its energy hasn't been tested against measurement."], "values": {"unscreened_plasma_energy_of_free_electrons_eV": 1.94, "least_unscreened_plasma_energy_over_polarisations_eV": 1.53, "polarisation_of_plasmon_and_onset": "in the direction in which the crystal conducts best", "lowest_plasmon_eV": 10.65, "interband_onset_eV": null, "reflectance_percent": {"450 nm": 42, "550 nm": 53, "633 nm": 55, "650 nm": 55}, "permittivity_at_633_nm": {"ε1": -2.7, "ε2": 17}, "interband_ε2": {"0.5 eV": 52, "0.75 eV": 42, "1 eV": 38, "1.25 eV": 26, "1.5 eV": 23, "2 eV": 16, "3 eV": 8.4, "5 eV": 6.5}, "plasmonic_quality_−ε1/ε2_at_633_nm": 0.16, "colour_CIELAB": {"L*": 78, "a*": -1, "b*": 11, "C*": 11}, "sunlight_absorbed_by_an_opaque_piece_percent": 46, "daylight_through_a_10_nm_film_percent": 33, "width_of_hyperbolic_range_eV": 0.0, "absorption_of_a_small_sphere_in_water_um2_per_um3": {"400 to 700 nm": 22, "700 to 1350 nm": 5.2}, "mean_interband_ε2_from_800_to_2500_nm": 36}, "structure": {"cell": {"a": 10.255, "b": 6.284, "c": 8.183, "beta": 101.9}, "sites": [["Ba", "8f", 0.1489, 0.132, 0.146], ["Pt", "8f", 0.1269, 0.3718, 0.5031], ["Ga", "4e", 0, 0.6086, 0.25]], "relaxed_in": "r²SCAN", "starting_structure": "a calculated one from the Alexandria database"}, "ground_state": {"method": "r²SCAN", "program": "dft", "energy_above_hull_meV_per_atom": 65, "magnetic_order": "none"}, "notes_on_the_results": {"notes": ["The free electrons' plasma energy is 1.94 eV (2.4 at 27° from c, 1.8 at 39° from a and 1.5 along b). The plasmon is given for light polarised in the direction in which the crystal conducts best. That polarisation's ε₁ first rises through zero at 0.22 eV, but with an ε₂ of 127 that is too damped to count as a plasmon. The lowest zero that is sharp, or has little loss, is the plasmon at 10.65 eV.", "Up to 8 eV, the mean ε₂ of the transitions between bands has a local peak of 9.4 at 4.2 eV. For light polarised in the direction in which the crystal conducts best, the ε₂ of the transitions between bands is already over 1 at 0.3 eV, the lowest energy that is looked at, so no onset is given. A clear window, in which it stays under 1 just above the plasmon, is looked for only where the plasmon lies under 5 eV.", "At 633 nm, by axis, ε is −12 + 16i at 23° from c, 2.0 + 14i along b and 2.1 + 20i at 35° from a. Depending on the polarisation, the reflectance runs from 46 to 67%, a contrast of 21 points.", "The absorption of a small sphere of it in water has no strong, clear peak between 0.5 and 5 eV, but rises to 77 μm² per μm³ by 5 eV. The sphere's plasmon needs ε₁ near −3.5 and a small ε₂.", "From 0.91 eV to 4.43 eV, ε₁ is negative for one polarisation and positive for another, and that is the widest of several such stretches. But to count as hyperbolic it has to be larger in size than ε₂ in both, and no such range is 0.05 eV wide. Within that stretch it comes nearest at 1.28 eV, where ε is −21 + 36i at 17° from c and 12 + 21i at 29° from a."]}, "run_times": {"this_property": ["r²SCAN single point with independent-particle optics (10 atoms, 245 k-points, 182 bands, k·p interpolation between the k-points): 82 s on 16 vCPUs (AMD EPYC)."]}}